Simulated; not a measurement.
{"formula": "LaB2O4Cl", "space_group": "P-1", "property": "band gap", "method": {"name": "HSE06, without phonons or spin–orbit coupling, but for the values that name the coupling", "program": "dft"}, "notes": ["Coordinates of k are in the reciprocal axes of the conventional cell."], "structure": {"cell": {"a": 4.238, "b": 6.629, "c": 8.203, "alpha": 82.04, "beta": 89.29, "gamma": 72.12}, "sites": [["La", "2i", 0.2137, 0.0321, 0.2219], ["B", "2i", 0.1662, 0.3502, 0.8539], ["B", "2i", 0.4368, 0.4378, 0.1919], ["O", "2i", 0.0992, 0.4649, 0.1756], ["O", "2i", 0.1617, 0.1547, 0.9201], ["O", "2i", 0.366, 0.7626, 0.7926], ["O", "2i", 0.4773, 0.3752, 0.8199], ["Cl", "2i", 0.1479, 0.2028, 0.543]], "relaxed_in": "r²SCAN", "starting_structure": "a measured one from the Crystallography Open Database"}, "values": {"band_gap_eV": 6.66, "gap_type": "direct", "valence_top_at": "zone-boundary point k = (0, 0, 0.5)", "conduction_bottom_at": "zone-boundary point k = (0, 0, 0.5)", "least_direct_gap_eV": 6.66, "band_gap_with_spin_orbit_eV": 6.61}, "ground_state": {"method": "r²SCAN", "program": "dft", "energy_above_hull_meV_per_atom": 0, "band_gap_eV": 4.97, "magnetic_order": "none"}, "notes_on_the_results": {"notes": ["The gap with spin–orbit coupling is HSE06's, less the 0.05 eV that the coupling takes from the gap in r²SCAN on this structure."], "on_the_method": {"known_error": "In our tests on 19 crystals other than halides to which it gave over 6 eV, HSE06 missed the measured gap, mostly an edge of absorption, by 0.65 eV on average, and was usually too narrow."}}, "run_times": {"this_property": ["HSE06 single point with band energies (16 atoms, 30 k-points, bands at 7 k-points): 19 s on 16 vCPUs (AMD EPYC).", "r²SCAN+SOC single point with band energies (16 atoms, 48 k-points, with a search for the band edges over many further k-points): 24 s on 16 vCPUs (Intel Xeon).", "Together these used 11 vCPU-minutes.", "Of these, the runs added for a study of the band edges with spin–orbit coupling (methods run: r²SCAN+SOC) used 6.4 vCPU-minutes.", "A calculation may also rest on runs that weren't added for it."]}}